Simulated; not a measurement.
{"formula": "LaFe2SiP", "space_group": "I4mm", "property": "magnetocrystalline anisotropy and orbital moments", "method": {"name": "r²SCAN with spin–orbit coupling, in the projected form, by second variation, summed by tetrahedra, without the spins' canting", "program": "dft", "known_error": "On 20 ferromagnetic metals in our tests, given their measured structures and orders, it had the measured easy direction for 16 and the anisotropy constant within a factor of two for 10, but another order can reverse its sign. r²SCAN has no unique form for spins that can tilt. On 60 random magnets with small cells, in the DFT code but with smearing, older PAW data and coarser k-meshes, the spin–orbit part in its multicollinear form, which we trust less, differed from the projected form's by a median of 21%, and had the other sign for 6."}, "notes": ["These values belong to the calculated collinear order, which may well not be the real one, and another order would have others.", "In the calculated order, spins are opposed in half of the Fe–Fe pairs at 2.84 Å and in all at 4.01 Å. The real crystal's pattern can be another.", "The anisotropy is for 0 K, and includes the dipolar energy. We haven't tested the orbital moments against measurements.", "The remaining notes are on the crystal's structure and ground state.", "r²SCAN puts the magnetic metals Cr, Fe and Co too low in energy beside many of their compounds, so one that has been made can seem unstable, most of all where that element is among its competing phases.", "r²SCAN can give a metal moments that are too large, or that the real one lacks, and can choose the wrong order."], "caution": "The crystal's structure or ground state is in some doubt; see the notes after the results.", "structure": {"cell": {"a": 4.011, "c": 10.325}, "sites": [["La", "2a", 0, 0, 0], ["Fe", "4b", 0, 0.5, 0.2433], ["Si", "2a", 0, 0, 0.3596], ["P", "2a", 0, 0, 0.6324]], "relaxed_in": "r²SCAN", "starting_structure": "a calculated one from the Open Quantum Materials Database"}, "values": {"anisotropy_constant_MJ_per_m3": 0.54, "anisotropy_energy_meV_per_magnetic_atom": 0.14, "easy_axis": "[1 −1 0]", "hard_axis": "c", "direction_is_clear_of_the_k_point_error": true, "orbital_moments_μB": {"spins along [1 −1 0]": {"Fe": 0.068}, "spins along [110]": {"Fe": 0.062}}}, "ground_state": {"method": "r²SCAN", "program": "dft", "energy_above_hull_meV_per_atom": 182, "magnetic_order": "antiferromagnetic"}, "notes_on_the_results": {"notes": ["Spin–orbit coupling is added to the collinear state by second variation. In r²SCAN the spin moments within atomic spheres are Fe ±2.28 μB.", "The easiest direction is [1 −1 0]. Spins along [110] cost 0.140 meV per magnetic atom more, and along c, the hardest, 0.237. The barrier between the first two is K = 0.54 MJ/m³, to within about 0.04 from the k-points and how they are summed. The order has less symmetry than the crystal, and this is for the domain whose spins are reversed by the shortest step along [1 −1 1] and kept by that along [111].", "In meV per magnetic atom, the energy along [110] less that along [1 −1 0] is made of +0.060 from spin–orbit coupling in second variation with smearing, +0.021 from removing the smearing and +0.059 from the dipolar fields between the atoms (without a sample's shape). Half the change in each element's spin–orbit energy is La −0.011, Fe +0.064, Si +0.001, P +0.002. That splits what two elements cause together equally between them, and would add up to the first part if second order were exact.", "Orbital moments are means over a site's atoms, projected on orthogonalised (Löwdin) atomic orbitals, in second variation, and positive where parallel to the atom's spin.", "The dipolar part is summed over the spin density of the run without spin–orbit coupling. It leaves out each atom's field on itself, taking an atom to be all the points that lie nearest to it. With touching spheres as the atoms, it would be +0.055 meV per magnetic atom, in place of +0.059.", "In its projected form, r²SCAN sees the spin density only along the direction that is being tested, so a tilt of the spins away from that direction has no exchange field. Symmetry lets the spins cant when they lie along some of these directions. The projected form leaves out the energy of that canting, which can exceed the whole anisotropy, and reverse its sign.", "The finest k-mesh has 2,048 points. The directions' energies are summed on it by tetrahedra, which have no smearing but converge more slowly with the k-mesh. The density, the spin and orbital moments and the elements' shares have a Gaussian smearing of 0.1 eV. The PAW data and the cutoff, of 561 eV, are the defaults of the DFT code.", "The remaining notes are on the crystal's structure and ground state.", "In its magnetic order, a distortion strains the crystal by up to 1.2%, which is averaged out in the structure that is given."]}, "run_times": {"this_property": ["r²SCAN single point (10 atoms, 256 k-points, spin-polarised): 28 s on 4 vCPUs (Intel Xeon).", "NumPy and SciPy, dipolar sum over the spin density: 3 s on 4 vCPUs (Intel Xeon).", "r²SCAN single point with force-theorem magnetic anisotropy, continued from the converged state, 2 runs (10 atoms, 256 k-points, spin-polarised): 90 s and 6.2 min (2,048-point k-mesh for the non-self-consistent bands) on 4 vCPUs (Intel Xeon).", "Together these used 33 vCPU-minutes."]}}